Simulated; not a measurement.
{"formula": "ZnAl2O4", "space_group": "Fd-3m", "property": "vacancy", "of": {"defect": "Al vacancy", "charge": 0}, "method": {"name": "r²SCAN supercell, relaxed in a fixed cell", "program": "dft", "known_error": "In 25 pure metals the vacancy's energy was 0.3 eV from the measured one on average and up to 1.1 eV off, and five vacancies other than O's in compounds with a gap were 0.2 to 1.1 eV too low; no alloy or metallic compound was checked, and of magnetic compounds only two oxides, whose O vacancies were 0.3 and 0.9 eV too high."}, "notes": ["It is in a supercell of 112 atoms that repeats every 11.4 Å.", "In the compound the chemical potential of Al is at most its element's, and wherever it is lower, the vacancy costs less by as much.", "Only the neutral defect was calculated, though in a crystal with a gap a charged one may cost less.", "The remaining notes are on the crystal's structure and ground state.", "The gap in r²SCAN is typically 20 to 30% too narrow, by our tests."], "caution": "Some of these results are doubtful; see the notes after them.", "values": {"formation_energy_with_its_atom_put_in_its_element_eV": 12.81, "the_same_with_no_atom_moved_eV": 13.73, "element_as": "fcc Al (space group Fm-3m)", "change_of_net_moment_muB": 3.0}, "structure": {"origin_choice": 2, "cell": {"a": 8.079}, "sites": [["Zn", "8a", 0.125, 0.125, 0.125], ["Al", "16d", 0.5, 0.5, 0.5], ["O", "32e", 0.2641, 0.2641, 0.2641]], "relaxed_in": "r²SCAN", "starting_structure": "a measured one from the Crystallography Open Database"}, "ground_state": {"method": "r²SCAN", "program": "dft", "energy_above_hull_meV_per_atom": 0, "magnetic_order": "none"}, "notes_on_the_results": {"notes": ["Relaxing moves the nearest atoms: 6 O by 0.18 Å outwards.", "The crystal's gap in r²SCAN is 4.77 eV, and the vacancy leaves 1.0 electrons in it, about 0.4 eV above the valence band, and 3.0 empty states in it, about 0.5 eV above the valence band. Further filled levels lie up to about 0.1 eV above the valence band.", "Many real oxides, nitrides and halides trap a hole on one or two anions beside a cation's vacancy, and a functional without exact exchange tends to spread it. So such a vacancy's empty levels may lie much deeper in the gap, and nothing here shows that it is a shallow acceptor.", "A learned potential (PET-OMat) gave DFT its first guess, and found no other low minimum by pushing the atoms around this vacancy. Three further starting structures for DFT had a new bond between two of the vacancy's anions. Those gave no clearly lower form. Also relaxed: the same site from a starting structure with bonded anions, 1.01 eV higher (its largest move is O's 0.80 Å, its shortest new contact is O–O at 1.35 Å and its highest filled level lies about 0.6 eV above the valence band); the same site from a starting structure with bonded anions, 1.61 eV higher (its largest move is O's 0.48 Å, its shortest new contact is O–O at 1.59 Å and its highest filled level lies about 0.7 eV above the valence band)."]}, "run_times": {"this_property": ["The learned potential PET-OMat, relaxations of a supercell with a vacancy (111 atoms, 1 defect position): 79 s on 16 vCPUs (AMD EPYC).", "r²SCAN relaxation in a fixed cell, 9 runs (2×2×2 k-mesh): from 24 s (112 atoms, 4 steps) to 2.2 min (111 atoms, spin-polarised, 10 steps) on 16 vCPUs (AMD EPYC), summing to 10 min.", "r²SCAN single point, 14 runs (111 atoms, spin-polarised): from 29 s to 97 s (both of those: 2×2×2 k-mesh) on 16 vCPUs (AMD EPYC), summing to 14 min.", "r²SCAN single point, 2 runs (14 atoms): 6 s (128 k-points) and 7 s (4×4×4 k-mesh) on 4 vCPUs.", "Together these used 6.8 vCPU-hours.", "Its runs, timed or not, include those on the perfect crystal, but not any shared ones behind its element's energy."]}}